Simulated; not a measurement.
{"formula": "Na2NiS2", "space_group": "Cmc2_1", "property": "refractive index and optical absorption", "method": {"name": "r²SCAN by independent particles, moved to HSE06's gap, without excitons, local fields, phonons or spin–orbit coupling", "program": "dft"}, "notes": ["The onsets share the error of HSE06's gap. In our tests on eight compounds of Cr, Fe, Co or Ni without moments, HSE06's gap was always wider than the measured one, by 0.5 to 2.3 eV, about as much as it lay above plain r²SCAN's.", "Coordinates of k are in the reciprocal axes of the conventional cell."], "caution": "Some of these results are doubtful; see the notes after them.", "values": {"refractive_index_at_long_wavelengths": 2.26, "electronic_permittivity": 5.12, "refractive_index_at_589_nm": 2.42, "refractive_index_at_589_nm_by_polarisation": {"along a": 2.74, "along b": 2.16, "along c": 2.31}, "birefringence_at_long_wavelengths": 0.467, "birefringence_at_589_nm": 0.583, "abbe_number": null, "onset_of_direct_absorption_at_1_per_μm_eV": 2.96, "onset_above_band_gap_eV": 0.56, "onset_of_direct_absorption_at_10_per_μm_eV": 3.2, "direct_absorption_at_589_nm_per_μm": 0, "efficiency_of_an_ideal_solar_cell_0.5_μm_thick_by_direct_absorption_percent": 4.0}, "structure": {"cell": {"a": 3.35, "b": 10.328, "c": 10.736}, "sites": [["Na", "4a", 0, 0.0706, 0], ["Na", "4a", 0, 0.3275, 0.208], ["Ni", "4a", 0, 0.3682, 0.871], ["S", "4a", 0, 0.05, 0.2603], ["S", "4a", 0, 0.2124, 0.4828]], "relaxed_in": "r²SCAN", "starting_structure": "a calculated one from the Open Quantum Materials Database"}, "ground_state": {"method": "r²SCAN", "program": "dft", "energy_above_hull_meV_per_atom": 0, "magnetic_order": "none"}, "notes_on_the_results": {"notes": ["The shift to HSE06's gap, of 1.66 eV, is probably set by d or f levels. It would then be false for the other transitions, and this spectrum far from the real one.", "Every transition is moved up by 1.66 eV, which makes the least direct gap 2.92 eV, as in HSE06. The band gap in HSE06 is 2.40 eV, and without phonons nothing is absorbed between the two.", "The transition across r²SCAN's least direct gap, at a point near k = (0.22, 0.08, 0), is weak: its Kane energy 2|p|²/m is 0.02 eV, as a mean over polarisations (0.00 along a, 0.06 along b and 0.00 along c). The first transition at that point whose mean Kane energy is 1 eV or more lies 1.38 eV higher.", "The polarisations' onsets lie close together: their spread, from where one reaches 1 per μm to where all do, is 0.05 eV.", "Up to 10 eV, the mean ε₂, smoothed by 0.1 eV, has peaks of 3.4 at 3.5 eV, 9.8 at 4.4 eV and 5.7 at 7.3 eV.", "The mean index rises by 0.1525 from 656 to 486 nm, for an Abbe number of 9.3, which doesn't count, since with phonons the crystal would absorb some of that light across its indirect gap.", "Sunlight (AM1.5G) offers 7.5 mA/cm² above the band gap of 2.40 eV, of which a film 500 nm thick on a mirror, with no reflection at its front, absorbs 2.1 by direct transitions. With only the radiative loss of a perfect absorber with that gap, a film's efficiency would be 4.0%. With so indirect a gap a real film also absorbs with a phonon's help, as silicon does, and could be far more efficient. That is as uncertain as the absorption near the edge.", "The shift exceeds the gap that it corrects, so the strength of the absorption near the edge is uncertain.", "The remaining notes are on the crystal's structure and ground state.", "At its size, the gap in r²SCAN is typically 20 to 40% too narrow, by our tests, and can be under half the real one."], "on_the_method": {"known_error": "In our test on pyrite, in which so large a shift was set by d levels, this method put the edge of absorption over 1 eV too high."}}, "run_times": {"this_property": ["HSE06 single point with band energies (10 atoms, 96 k-points, bands at 3 k-points): 28 s on 16 vCPUs (AMD EPYC).", "r²SCAN single point with independent-particle optics (10 atoms, 192 k-points, 95 bands, k·p interpolation between the k-points): 76 s on 4 vCPUs (AMD EPYC).", "r²SCAN single point with independent-particle optics (10 atoms, 192 k-points, 1 k-point for the optics, 25 empty bands): 29 s on 4 vCPUs (AMD EPYC).", "Together these used 14 vCPU-minutes."]}}